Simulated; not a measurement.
{"formula": "SrPd2Al3", "space_group": "Cmcm", "property": "Bader charges", "method": {"name": "r²SCAN, with Bader's analysis of the density", "program": "our DFT code", "known_error": "In our tests on over 100 crystals, our DFT code's and VASP's mean charges of an element differed by 0.01 e in the median, and by about 0.3 e at most, in perchlorates, where our DFT code's match a calculation with all the electrons."}, "notes": ["A Bader charge is not an oxidation state: in a salt it's usually smaller, and in an alloy it also counts how the atoms share the space.", "Our own script averages the atoms' charges, and gives any maximum of the density on a bond between two like atoms of a non-metal or metalloid to those atoms.", "Electrons between the atoms, as in an electride, count as an atom's unless the density has a maximum there."], "values": {"mean_charges_e": {"Sr": 1.33, "Pd": -2.28, "Al": 1.08}, "mean_basin_volumes_Å3": {"Sr": 20.1, "Pd": 28.3, "Al": 13.3}}, "structure": {"cell": {"a": 10.482, "b": 8.102, "c": 5.494}, "sites": [["Sr", "4c", 0, 0.156, 0.25], ["Pd", "8e", 0.2975, 0, 0], ["Al", "4c", 0, 0.5647, 0.25], ["Al", "8g", 0.1946, 0.7766, 0.25]], "relaxed_in": "r²SCAN", "starting_structure": "a calculated one from the Alexandria database"}, "ground_state": {"method": "r²SCAN", "program": "our DFT code", "energy_above_hull_meV_per_atom": 6, "magnetic_order": "none"}, "run_times": {"this_property": ["Our DFT code, r²SCAN single point with Bader charges (12 atoms, 360 k-points): 38 s on 4 vCPUs (AMD EPYC)."]}}